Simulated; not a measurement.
{"property": "core-level binding energies and their shifts (XPS)", "surface": "bare NiSi(010), in the setting Pnma, whose b is the shortest axis", "species": "CH2F2 (difluoromethane), after a reaction on the surface. It is split into CH2F (bonded to the surface's Si) and F (bonded to the surface's Si). Within the adsorbate 1 C–F bond opened.", "structure_from": "r²SCAN+rVV10 in our DFT code relaxed it, after a search with a learned potential. That search was for the whole adsorbate and met this product on the way, so other products may lie lower, and the barrier to it wasn't calculated. In that functional it lies at -2.95 eV from the clean slab and the free adsorbate.", "series": ["Core levels of the products of the adsorption of the fluoromethanes on bare NiSi(010), in the setting Pnma, whose b is the shortest axis, changing the number of F", "Core levels of the products of the adsorption of compounds of C on bare NiSi(010), in the setting Pnma, whose b is the shortest axis, changing the ligands", "Core levels of the products of the adsorption of CH2F2 on bare silicides and aluminides, changing the compound"], "slab": "The slab was cut from the bulk crystal, with 5 atomic layers. The lowest 2 are held at the bulk's places. Here its cell has 40 Ni, 40 Si, C, 2 H and 2 F in all, on 1.13 nm², which makes 0.89 of the added species per nm². This five-layer slab takes a (1×2) distortion of up to 0.5 Å, which is calculated and not a measured one, and an adsorbate can change it. The clean face is metastable, as a rearranged form of a slab of 80 atoms lies about 0.1 eV lower in r²SCAN+rVV10.", "definition": "A binding energy is the energy that takes one electron out of that atom's core shell, with the other electrons relaxed and the nuclei held, as in the main line of an X-ray photoelectron spectrum (XPS). It counts from the Fermi level. For a shift from a gas, the clean face's work function is added. A shift is this line less the other, so that a positive one is a higher binding energy. Its initial-state part is the change in the depth of the shell's Kohn–Sham level without a hole, and its final-state part is the rest, which is negative where the hole is better screened. Satellites, multiplets and vibrations are left out.", "method": "Plane-wave PAW DFT in VASP 6.6.1, in r²SCAN, RPBE and PBEsol, all on that one structure, with a cutoff of 450 eV, real-space projectors, Gaussian smearing of 0.15 eV, a shifted 3×3 mesh, and the Coulomb kernel cut off across the vacuum. The PAW files are Ni, Si_GW, C, H and F. Each energy is the difference of two self-consistent total energies, with and without the hole (ΔSCF). The hole is spherical and has no spin, and the rest of the core is frozen. The runs have no spin. The electron goes to the Fermi level. Our own classical correction, for a charge and its mirror image with the calculated dipole, takes out the repulsion of the hole's periodic images. Charges are Bader's, from critic2, and count the hole's own. They're only a rough guide to a shift, since a hole makes its atom's basin swell, and the border between two atoms of one element moves easily. So a species' gain of Bader electrons overstates what the hole draws from the slab, most of all where its atom is bonded to the surface. A bond here is a distance within about 0.4 Å of the sum of two covalent radii.", "scale": "The calculation gives only differences, so each functional is made to match one measured line of each element, which no shift depends on: F 1s at 694.31 eV in HF gas (as given by Beach, 1985); C 1s at 290.84 eV in CH4 gas (as given by Wang and Chong, 2025); Si 2p3/2 at 107.1 eV in SiH4 gas (our estimate from the 107.3 eV that Ozaki et al., 2016 give for Si 2p, which we take for the doublet's centre); Ni 2p3/2 at 852.8 eV from the Fermi level in NiAl (as given by Hsu et al., 1988).", "known_errors": "Our lab check was on faces of metals, clean and with atoms or small molecules. r²SCAN missed 19 measured shifts of the substrate's own top atoms by 0.07 eV on average, or 20% of their mean size (RPBE by 0.06 eV and PBEsol by 0.06 eV), and by 0.1 at most, and had the right sign in 15 of the 15 of 0.2 eV or more. It missed 34 binding energies by 0.20 eV on average, or 0.05% (RPBE by 0.26 eV and PBEsol by 0.27 eV), and by 0.7 at most. In a change of those from one species or surface to another it missed by 0.29 eV, or 23% of the changes' mean size. That met our own marks. It had no case like this one, with such a species on this sort of substrate, so these values' errors may be larger. The scale of Ni is set in a metallic crystal, and carries over to other materials less well. On such scales r²SCAN's binding energies of gases were off from measurements by -0.1 to +0.1 eV for Sn, -1.2 to -0.3 eV for Ti, -1.1 to -0.3 eV for Cr, +0.3 to +0.4 eV for Fe and +0.2 to +0.9 eV for Co (at most 0.3%), and no other element was tested. A distance between such a line and another element's has that error too, and shifts between like compounds should be surer. On the molecules by which we chose the PAW files, r²SCAN's shifts differed on average from those of all-electron PySCF, whose whole core relaxes, by 0.03 eV for F (3%; 8 molecules; 0.01 eV in the final-state part alone), 0.05 eV for C (1%; 10 molecules; 0.03 eV in the final-state part alone), 0.18 eV for Si (7%; 6 molecules; 0.11 eV in the final-state part alone) and 0.08 eV for Ni (8%; 3 molecules; 0.23 eV in the final-state part alone). In tests on Al, Cu or Ru, a line moved by 0.02 eV on average and 0.07 at most with the holes twice as far apart, at the same coverage (6 holes, in PBEsol); by 0.01 eV on average and 0.02 at most with a finer k-mesh (6 holes, in PBEsol); by 0.04 eV on average and 0.14 at most with a cutoff of 600 eV and exact projectors (6 holes, in r²SCAN). At the top of a tall species the holes' distance moved one by 0.11 eV. No thicker slab of a metal was tested. No shift of a surface species from a free molecule was checked against measurements, and such a one also has the error of the face's vacuum level. The lines are for this coverage, and include the field of the species in the other cells. In three PBEsol tests outside metals, a quarter of the coverage moved a line by 0.14 to 0.37 eV, or 14 to 27% of the species' change to the vacuum level. A line also depends on its structure: bonds 0.02 Å shorter moved one molecule's Hf 4f by 0.22 eV.", "substrate": {"about": "Its own lines are of a hole in a supercell of 96 atoms of the bulk crystal, at the slab's calculated lattice. The scales' crystals have lattices of their own, so even a pure metal's line can differ a little from the one that sets its scale.", "binding_energy_eV": {"Ni 2p3/2": {"r²SCAN": 853.74, "RPBE": 853.68, "PBEsol": 853.66}, "Si 2p3/2": {"r²SCAN": 99.57, "RPBE": 99.68, "PBEsol": 99.77}}, "clean_face's_work_function_eV": {"r²SCAN": 4.72, "RPBE": 4.54, "PBEsol": 4.73}, "work_function_with_the_species_in_r²SCAN_eV": 5.06}, "lines": [{"line": "F 1s", "atom": "F1", "which_is": "F, bonded to Si of the surface", "atoms_like_it_with_itself": 1, "bond_lengths_ang": {"surface Si": [1.61]}, "height_over_the_clean_face's_outermost_heavy_atom_ang": 1.6, "binding_energy_eV": {"r²SCAN": 685.11, "RPBE": 685.05, "PBEsol": 685.12}, "shifts": [{"from": "free CH2F2's F bonded to C", "eV": {"r²SCAN": -3.88, "RPBE": -4.04, "PBEsol": -3.91}, "initial-state_part_in_r²SCAN_eV": -0.43, "final-state_part_in_r²SCAN_eV": -3.45}], "in_r²SCAN": {"bader_charge_without_and_with_the_hole_e": [-0.87, -0.09], "species'_gain_of_bader_electrons_with_the_hole": 0.27, "correction_for_the_hole's_images_already_included_eV": -0.02}}, {"line": "C 1s", "atom": "C2", "which_is": "C in CH2F, bonded to 2 H and F, and to Si of the surface", "atoms_like_it_with_itself": 1, "bond_lengths_ang": {"H": [1.09, 1.09], "F": [1.41], "surface Si": [1.91]}, "height_over_the_clean_face's_outermost_heavy_atom_ang": 2.0, "binding_energy_eV": {"r²SCAN": 285.47, "RPBE": 285.44, "PBEsol": 285.47}, "shifts": [{"from": "free CH2F2's C bonded to 2 H and 2 F", "eV": {"r²SCAN": -6.16, "RPBE": -6.14, "PBEsol": -6.01}, "initial-state_part_in_r²SCAN_eV": -2.54, "final-state_part_in_r²SCAN_eV": -3.62}], "in_r²SCAN": {"bader_charge_without_and_with_the_hole_e": [-0.15, -0.73], "species'_gain_of_bader_electrons_with_the_hole": 0.44, "correction_for_the_hole's_images_already_included_eV": -0.04}}, {"line": "F 1s", "atom": "F3", "which_is": "F in CH2F, bonded to C", "atoms_like_it_with_itself": 1, "bond_lengths_ang": {"C": [1.41]}, "height_over_the_clean_face's_outermost_heavy_atom_ang": 2.7, "binding_energy_eV": {"r²SCAN": 685.41, "RPBE": 685.44, "PBEsol": 685.46}, "shifts": [{"from": "free CH2F2's F bonded to C", "eV": {"r²SCAN": -3.58, "RPBE": -3.64, "PBEsol": -3.57}, "initial-state_part_in_r²SCAN_eV": -0.63, "final-state_part_in_r²SCAN_eV": -2.95}], "in_r²SCAN": {"bader_charge_without_and_with_the_hole_e": [-0.67, 0.02], "species'_gain_of_bader_electrons_with_the_hole": 0.42, "correction_for_the_hole's_images_already_included_eV": -0.08}}, {"line": "Si 2p3/2", "atom": "Si4", "which_is": "surface Si bonded to 4 Ni and Si, and to F of the species", "atoms_like_it_with_itself": 1, "bond_lengths_ang": {"Ni": [2.25, 2.37, 2.41, 2.44], "Si": [2.48], "species F": [1.61]}, "height_over_the_clean_face's_outermost_heavy_atom_ang": 0.1, "binding_energy_eV": {"r²SCAN": 100.05, "RPBE": 100.1, "PBEsol": 100.19}, "shifts": [{"from": "the substrate's own line", "eV": {"r²SCAN": 0.49, "RPBE": 0.42, "PBEsol": 0.42}, "initial-state_part_in_r²SCAN_eV": 0.21, "final-state_part_in_r²SCAN_eV": 0.28}], "in_r²SCAN": {"bader_charge_without_and_with_the_hole_e": [1.04, 0.38], "correction_for_the_hole's_images_already_included_eV": 0.0}}, {"line": "Si 2p3/2", "atom": "Si5", "which_is": "surface Si bonded to 4 Ni and Si, and to C of the species", "atoms_like_it_with_itself": 1, "bond_lengths_ang": {"Ni": [2.29, 2.39, 2.41, 2.46], "Si": [2.48], "species C": [1.91]}, "height_over_the_clean_face's_outermost_heavy_atom_ang": 0.2, "binding_energy_eV": {"r²SCAN": 99.17, "RPBE": 99.26, "PBEsol": 99.37}, "shifts": [{"from": "the substrate's own line", "eV": {"r²SCAN": -0.4, "RPBE": -0.42, "PBEsol": -0.4}, "initial-state_part_in_r²SCAN_eV": -0.51, "final-state_part_in_r²SCAN_eV": 0.11}], "in_r²SCAN": {"bader_charge_without_and_with_the_hole_e": [0.92, 0.0], "correction_for_the_hole's_images_already_included_eV": 0.0}}], "agreement_of_the_functionals": {"shifts_whose_sign_they_agree_on": 5, "shifts_whose_sign_they_disagree_on": 0, "their_mean_span": "0.09 eV, or 3% of the shifts' mean size"}, "clean_face's_top_atoms'_binding_energies_in_r²SCAN_eV": ["Si bonded to 4 Ni and Si, 0.0 Å deep: 98.99", "Si bonded to 5 Ni, 0.0 Å deep: 99.49", "Si bonded to 6 Ni and Si, 1.7 Å deep: 99.35"], "structure": {"about": "In Å, with z along the outward normal. The atoms with lines are numbered, and the rest of the species and the slab's nearest atoms follow.", "cell_ang": [[10.179, 0.0, 0.0], [0.0, 11.095, 0.0], [0.0, 0.0, 20.0]], "atoms": ["F1 0.00 0.00 0.00", "C2 -2.67 -1.45 0.41", "F3 -3.66 -2.15 1.14", "Si4 -0.34 0.60 -1.46", "Si5 -2.87 -2.01 -1.41", "H -1.70 -1.69 0.84", "H -2.87 -0.38 0.54", "Ni -2.03 2.09 -1.60", "Ni -4.56 -3.55 -1.55", "Ni -1.89 -0.42 -2.92", "Ni -4.44 -1.02 -2.90", "Ni 0.53 2.84 -1.69", "Ni 0.63 -1.04 -2.99", "Ni -2.01 -4.30 -1.68", "Si -1.03 -2.62 -2.96", "Si 1.54 1.17 -2.97", "Si -1.04 3.06 -3.28", "Si -3.59 -4.50 -3.26", "Si -0.30 0.09 -4.77", "Si -2.84 -1.54 -4.74", "Si -5.42 0.63 -1.55", "Si 2.21 -2.14 -1.62", "Si -3.52 1.18 -3.01", "Si -6.02 -2.66 -3.00"]}, "run_times": ["the ground state of a slab in VASP, in PBEsol and then RPBE and then r²SCAN (85 atoms): 2,501 s on 16 vCPUs (Intel Xeon).", "a core hole of a slab in VASP, in PBEsol and then RPBE and then r²SCAN, 5 runs (85 atoms): 1,530 to 1,932 s each on 16 vCPUs (AMD EPYC)."]}